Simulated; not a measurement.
{"formula": "Na5Br4Cl", "space_group": "Immm", "property": "orbital make-up of the electronic states", "method": {"name": "r²SCAN+rVV10, with Löwdin's projections of the states", "program": "our DFT code", "known_error": "In our tests on 61 crystals, our DFT code and VASP agreed within 0.05 eV on a centre and 1 point on a share nine times in ten, but another choice of orbitals often changes a share by 10 to 60% of itself, and typically moves a centre by 0.1 eV, or by 0.3 for an early metal's d and 0.7 for a metal's p."}, "notes": ["Our DFT code projects the states on free atoms' orbitals, made orthogonal by Löwdin's method, and our own script averages over energy, so counts and shares are approximate.", "A shell's centre is the mean energy of the middle 80% of its filled states, over all its element's atoms, and its marks are the means around their 10% and 90% points. Its count includes its share of the bonds, so a formally empty shell has one too.", "Energies are from the valence-band top, and states are counted down to −17 eV. A shell may have gaps between its marks, so its centre is a mean and needn't be a level. Weight in a distant band can pull a mark far out, and the centre too.", "The shares of the highest filled and the lowest empty state are means over any states that are degenerate with them. Those within 0.3 eV can differ, since a flatter band nearby can outweigh that state.", "These states are calculated without spin–orbit coupling, which would split Br 4p.", "The remaining notes are on the crystal's structure and ground state.", "The gap of a halide in r²SCAN+rVV10 is typically 25 to 35% too narrow, by our tests."], "caution": "Some of these results are doubtful; see the notes after them.", "structure": {"cell": {"a": 4.122, "b": 5.841, "c": 20.634}, "sites": [["Na", "2a", 0, 0, 0], ["Na", "4i", 0, 0, 0.2013], ["Na", "4i", 0, 0, 0.4061], ["Br", "4j", 0.5, 0, 0.0991], ["Br", "4j", 0.5, 0, 0.3025], ["Cl", "2d", 0.5, 0, 0.5]], "relaxed_in": "r²SCAN+rVV10", "starting_structure": "a calculated one from the Alexandria database"}, "values": {"filled_shells": {"Br 4p": {"electrons_per_atom": 5.7, "centre_eV": -0.93, "lower_mark_eV": -1.9, "upper_mark_eV": -0.3}, "Cl 3p": {"electrons_per_atom": 5.8, "centre_eV": -1.42, "lower_mark_eV": -2.1, "upper_mark_eV": -0.7}}, "shares_within_0.3_eV_of_the_valence_band_top_percent": {"Br 4p": 96, "Cl 3p": 4, "the rest": 1}, "shares_within_0.3_eV_of_the_conduction_band_bottom_percent": {"Br 4p": 2, "the rest": 98}, "shares_of_the_highest_filled_state_percent": {"Br 4p": 100}, "shares_of_the_lowest_empty_state_percent": {"the rest": 100}}, "ground_state": {"method": "r²SCAN+rVV10", "program": "our DFT code", "energy_above_hull_meV_per_atom": 5, "magnetic_order": "none"}, "notes_on_the_results": {"notes": ["The rest of the states lies in shells that aren't named, such as most elements' outer s, or in no orbital, as between the atoms. At the conduction-band bottom it is so large that the named shells are a poor description. Most metals' empty p shells aren't projected on, so their neighbours' counts and shares take in part of that weight."]}, "run_times": {"this_property": ["Our DFT code, r²SCAN+rVV10 single point with density of states (10 atoms, 6×6×6 k-mesh, 14×14×14 k-mesh for the density of states): 42 s on 16 vCPUs (Intel Xeon)."]}}